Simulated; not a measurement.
{"formula": "Ca5Pd2Ag2", "space_group": "Cmce", "property": "electric field gradients and quadrupole couplings", "method": {"name": "r²SCAN", "program": "our DFT code", "known_error": "In our tests on 74 crystals, 83 quadrupole couplings of various elements lay typically 10% from the measured ones, and within 25% four times in five, though small ones can be far off."}, "notes": ["The gradients are for atoms at rest. Vzz is the tensor's principal value of largest size. A coupling is the size of eQVzz/h, for the isotope's tabulated quadrupole moment Q (Stone, IAEA, INDC(NDS)-0833, 2021). A site's number counts its element's sites in the structure's order.", "The gradient at Pd is what is left of large parts that cancel. In our repeats of gradients over 0.3 × 10²¹ V/m² that passed our other checks, our DFT code's and VASP's sizes differed by over a quarter at 3 of 36 sites of Pd and 12 of 55 of Pt."], "caution": "Some of these results are doubtful; see the notes after them.", "values": {"sites": {"Ca1": {"Vzz_1e21_V_per_m2": 1.43, "asymmetry": 0.16, "Vzz_axis": "along a (towards a neighbouring Ag)", "isotope": "43Ca", "quadrupole_coupling_size_MHz": 1.41, "highest_NQR_line_MHz": 0.3}, "Ca2": {"Vzz_1e21_V_per_m2": -0.42, "asymmetry": 0.54, "Vzz_axis": "at 29° to its shortest bond (to Pd)", "isotope": "43Ca", "quadrupole_coupling_size_MHz": 0.414, "highest_NQR_line_MHz": 0.086}, "Pd": {"Vzz_1e21_V_per_m2": -6.13, "asymmetry": 0.14, "isotope": "105Pd", "quadrupole_coupling_size_MHz": 97.8, "highest_NQR_line_MHz": 29.2}, "Ag": {"Vzz_1e21_V_per_m2": -1.06, "asymmetry": 0.32}}}, "structure": {"cell": {"a": 15.51, "b": 7.8, "c": 7.82}, "sites": [["Ca", "4a", 0, 0, 0], ["Ca", "16g", 0.1305, 0.1723, 0.3309], ["Pd", "8f", 0, 0.1238, 0.625], ["Ag", "8d", 0.2078, 0, 0]], "relaxed_in": "r²SCAN", "starting_structure": "a calculated one from the Alexandria database"}, "ground_state": {"method": "r²SCAN", "program": "our DFT code", "energy_above_hull_meV_per_atom": 46, "magnetic_order": "none"}, "notes_on_the_results": {"notes": ["At Pd and Ag, a coarser mesh of k-points may change the gradient by up to a quarter, or by 0.04 × 10²¹ V/m² where it is small."]}, "run_times": {"this_property": ["Our DFT code, r²SCAN single point with electric field gradients, 2 runs (18 atoms): 13 s (200 k-points) and 34 s (384 k-points) on 16 vCPUs (Intel Xeon)."]}}